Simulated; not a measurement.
{"formula": "Ca2SbSe", "space_group": "C2/m", "property": "electric field gradients and quadrupole couplings", "method": {"name": "r²SCAN+rVV10", "program": "dft", "known_error": "In our tests on 74 crystals, 83 quadrupole couplings of various elements lay typically 10% from the measured ones, and within 25% four times in five, though small ones can be far off."}, "notes": ["The gradients are for atoms at rest. Vzz is the tensor's principal value of largest size. A coupling is the size of eQVzz/h, for the isotope's tabulated quadrupole moment Q (Stone, IAEA, INDC(NDS)-0833, 2021).", "Spin–orbit coupling is left out, which can move the gradients at and beside Sb. In our tests it moved some heavy elements' by next to nothing, and Bi's in Bi₂Se₃ by over half."], "caution": "Some of these results are doubtful; see the notes after them.", "values": {"sites": {"Ca": {"Vzz_1e21_V_per_m2": -0.85, "asymmetry": 0.52, "isotope": "43Ca", "quadrupole_coupling_size_MHz": 0.841, "highest_NQR_line_MHz": 0.175}, "Sb": {"Vzz_1e21_V_per_m2": -31.1, "asymmetry": 0.64, "Vzz_axis": "at 47° to its shortest bond (to Ca)", "isotope": "121Sb", "quadrupole_coupling_size_MHz": 408, "highest_NQR_line_MHz": 115}, "Se": {"Vzz_1e21_V_per_m2": -2.12, "asymmetry": 0.27}}}, "structure": {"cell": {"a": 6.948, "b": 4.24, "c": 8.122, "beta": 108.05}, "sites": [["Ca", "4i", 0.2431, 0, 0.7222], ["Sb", "2a", 0, 0, 0], ["Se", "2d", 0, 0.5, 0.5]], "relaxed_in": "r²SCAN+rVV10", "starting_structure": "a calculated one from the Alexandria database"}, "ground_state": {"method": "r²SCAN+rVV10", "program": "dft", "energy_above_hull_meV_per_atom": 109, "magnetic_order": "none"}, "notes_on_the_results": {"notes": ["By Löwdin's projections, Sb's p orbital along the axis of Vzz holds 1.51 electrons, and the two across it 1.20 each on average. These counts move charge from anions to cations, so they compare only between sites with like neighbours, and to about 0.03 electron. In our tests such counts followed large changes of a gradient, but not always those of about 10%.", "At Ca and Se, a coarser mesh of k-points may change the gradient by up to a quarter, or by 0.04 × 10²¹ V/m² where it is small."]}, "run_times": {"this_property": ["r²SCAN+rVV10 single point with electric field gradients, 2 runs (4 atoms): 16 s (3,600 k-points) and 39 s (9,408 k-points) on 16 vCPUs (AMD EPYC).", "r²SCAN+rVV10 single point (4 atoms, 1,792 k-points): 17 s on 16 vCPUs (AMD EPYC).", "Together these used 19 vCPU-minutes."]}}